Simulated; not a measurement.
{"formula": "Ag2CuAsO4", "space_group": "P1", "property": "refractive index and optical absorption", "method": {"name": "r²SCAN by independent particles, moved to HSE06's gap, without excitons, local fields, phonons or spin–orbit coupling", "program": "dft", "known_error": "In our tests on 54 crystals with direct gaps over 1.2 eV, it missed the refractive index measured below the gap by 3% on average, while Abbe numbers were about a quarter too high, and absorption near the edge was often only half the measured."}, "notes": ["The onsets share the error of HSE06's gap. In our tests on 80 compounds of Cu or Ag, HSE06 missed the measured gap by 0.35 eV on average, and was usually too narrow.", "Coordinates of k are in the reciprocal axes of the conventional cell.", "The remaining notes are on the crystal's structure and ground state.", "r²SCAN binds monovalent Cu in oxides too weakly against divalent Cu and the metal, by about 0.1 eV for each Cu atom in our test against measurement. So it makes Cu₂O unstable against CuO and Cu, though the real one is stable.", "r²SCAN puts Cu's and Ag's filled d levels too high, so such a compound's gap is typically 0.8 to 1.5 eV too narrow, and can close."], "caution": "Some of these results are doubtful; see the notes after them.", "values": {"refractive_index_at_long_wavelengths": 2.32, "electronic_permittivity": 5.4, "refractive_index_at_589_nm": 2.44, "refractive_index_at_589_nm_by_polarisation": {"at 59° from c": 2.28, "at 33° from b": 2.35, "at 49° from a": 2.66}, "birefringence_at_long_wavelengths": 0.147, "birefringence_at_589_nm": 0.376, "abbe_number": null, "onset_of_direct_absorption_at_1_per_μm_eV": 1.69, "onset_above_band_gap_eV": 0.6, "onset_of_direct_absorption_at_10_per_μm_eV": 1.85, "direct_absorption_at_589_nm_per_μm": 15, "efficiency_of_an_ideal_solar_cell_0.5_μm_thick_by_direct_absorption_percent": 16.3}, "structure": {"cell": {"a": 4.998, "b": 5.058, "c": 5.294, "alpha": 63.7, "beta": 64.95, "gamma": 85.22}, "sites": [["Ag", "1a", 0, 0, 0], ["Ag", "1a", 0.1661, 0.7502, 0.5344], ["Cu", "1a", 0.3814, 0.6061, 0.9755], ["As", "1a", 0.7407, 0.3126, 0.4837], ["O", "1a", 0.0924, 0.2628, 0.2618], ["O", "1a", 0.5272, 0.9908, 0.6308], ["O", "1a", 0.6147, 0.5976, 0.2576], ["O", "1a", 0.753, 0.3794, 0.7667]], "relaxed_in": "r²SCAN", "starting_structure": "a calculated one from the Alexandria database"}, "ground_state": {"method": "r²SCAN", "program": "dft", "energy_above_hull_meV_per_atom": 71, "magnetic_order": "none"}, "notes_on_the_results": {"notes": ["Every transition is moved up by 0.87 eV, which makes the least direct gap 1.69 eV, as in HSE06. The band gap in HSE06 is 1.10 eV, and without phonons nothing is absorbed between the two.", "The transition across r²SCAN's least direct gap, at a point near k = (0.02, 0.15, 0.2), is weak: its Kane energy 2|p|²/m is 0.28 eV, as a mean over polarisations. No transition at that point up to 3.0 eV higher has a mean Kane energy of 1 eV.", "The polarisations' onsets lie close together: their spread, from where one reaches 1 per μm to where all do, is 0.07 eV.", "Up to 9 eV, the mean ε₂, smoothed, has peaks of 3.4 at 2.0 eV, 3.2 at 6.2 eV and 3.4 at 7.2 eV.", "Light of 589 nm lies above the direct gap, so the index there is the real part of a complex one, which we haven't tested and which can change fast with the wavelength. The mean index doesn't rise from 656 nm to 486, where it is 2.81 and 2.20, so it has no Abbe number.", "Sunlight (AM1.5G) offers 44.3 mA/cm² above the band gap of 1.10 eV, of which a film 500 nm thick on a mirror, with no reflection at its front, absorbs 22.5 by direct transitions. With only the radiative loss of a perfect absorber with that gap, a film's efficiency would be 16.3%. With so indirect a gap a real film also absorbs with a phonon's help, as silicon does, and could be far more efficient. That is as uncertain as the absorption near the edge.", "The shift exceeds the gap that it corrects, so the strength of the absorption near the edge is uncertain. Local fields, which are strong in a molecule or a molecular ion, would lower the index most along its bonds, and can halve the birefringence."]}, "run_times": {"this_property": ["HSE06 single point with band energies (8 atoms, 150 k-points, bands at 2 k-points): 25 s on 16 vCPUs (AMD EPYC).", "r²SCAN single point with independent-particle optics, 2 runs (8 atoms, 294 k-points): 44 s (1 k-point for the optics, 11 empty bands) and 6.8 min (25 empty bands) on 4 vCPUs (AMD EPYC).", "Together these used 37 vCPU-minutes."]}}